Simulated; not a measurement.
{"formula": "CsPbNiF6", "space_group": "P312", "property": "band gap", "method": {"name": "HSE06, without phonons or spin–orbit coupling, but for the values that name the coupling", "program": "dft", "known_error": "In our tests on 44 magnetic insulators of 3d metals, HSE06 missed the measured gap, mostly an edge of absorption, by 0.7 eV on average, and was usually too wide."}, "notes": ["Whether the gap is direct is judged in the zone of the magnetic cell, which is twice as large as the crystal's primitive cell and folds its bands.", "HSE06 can hold up moments and open a false gap in a compound that is really a metal, as many with one d electron or a mixed valence are.", "That is with the moments along c, and is only an estimate, since a magnet's band edges may be other states in the two methods.", "The remaining notes are on the crystal's structure and ground state.", "r²SCAN+U can choose the wrong magnetic order, or give one to a crystal that really has none."], "caution": "The crystal's structure or ground state is in some doubt; see the notes after the results.", "values": {"band_gap_eV": 1.19, "gap_type": "indirect", "least_direct_gap_eV": 1.57, "band_gap_with_spin_orbit_eV": 1.19, "sizes_of_the_largest_moments_within_atomic_spheres_μB": {"Ni": 1.79, "Pb": 0.19, "F": 0.13}}, "structure": {"cell": {"a": 5.733, "c": 6.455}, "sites": [["Cs", "1a", 0, 0, 0], ["Pb", "1d", "1/3", "2/3", 0.5], ["Ni", "1f", "2/3", "1/3", 0.5], ["F", "6l", 0.395, 0.0326, 0.3213]], "relaxed_in": "r²SCAN+U (U = 2.4 eV on Ni)", "starting_structure": "a calculated one from the Alexandria database"}, "ground_state": {"method": "r²SCAN+U", "program": "dft", "energy_above_hull_meV_per_atom": 128, "band_gap_eV": 0.35, "band_gap_with_spin_orbit_eV": 0.35, "magnetic_order": "antiferromagnetic", "kind_of_order_is_decided_in_this_method": false}, "notes_on_the_results": {"notes": ["Spin–orbit coupling doesn't change the gap in r²SCAN+U on this structure, and so is taken not to change HSE06's.", "The coupling changes the ground state's gap by at most a third, and on average narrows its direct gaps by under a third of the least one, so the bands are taken not to be inverted by it.", "The remaining notes are on the crystal's structure and ground state.", "The magnetic order is undecided, since the lowest states are too close to rank with confidence.", "The gap depends on the order: in r²SCAN+U and on the same k-points, another state, with a net moment of 3.0 μB per formula unit, has a gap that is 0.11 eV narrower."]}, "run_times": {"this_property": ["HSE06 single point with band energies (18 atoms, 32 k-points, bands at 1 k-point, spin-polarised): 55 s on 16 vCPUs (Intel Xeon)."]}}